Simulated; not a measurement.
{"formula": "BaSn5", "space_group": "P6/mmm", "property": "cell", "units": {"volume": "Å³ per atom", "a": "Å", "c": "Å"}, "notes": ["A calculated cell leaves out zero-point and thermal expansion, unless its method names them.", "The starting structure is a calculated one from the Materials Project, with 6 atoms in the primitive cell.", "A method without structure_from relaxed the crystal itself. Its time sums all of its runs on this crystal, with any search of magnetic orders. A method with structure_from starts from that ground state, whose runs its time leaves out, and so does one with relaxed_again_from, which then relaxes the crystal by its own method. Runs on elements and free atoms, which many crystals share, are mostly left out too. Machines differ, so like runs' times can differ severalfold. K-points are counted before symmetry."], "calculated": {"the local density approximation": [{"method": "LDA", "program": "our DFT code", "values": {"volume": 28.07, "a": 5.281, "c": 6.974}, "vCPU_hours": 0.082, "longest_run": "Our DFT code, LDA relaxation (6 atoms, 294 k-points, 5 steps): 15 s on 4 vCPUs (Intel Xeon)"}], "GGAs": [{"method": "AM05", "program": "VASP 6.6.1", "values": {"volume": 29.09, "a": 5.349, "c": 7.046}}, {"method": "BLYP", "program": "our DFT code", "values": {"volume": 33.79, "a": 5.603, "c": 7.456}, "vCPU_hours": 0.09, "longest_run": "Our DFT code, BLYP single point with band energies (6 atoms, 294 k-points, bands at 109 k-points): 21 s on 4 vCPUs (Intel Xeon)"}, {"method": "PBE", "program": "our DFT code", "values": {"volume": 30.8, "a": 5.439, "c": 7.212}, "vCPU_hours": 0.093, "longest_run": "Our DFT code, PBE single point with band energies (6 atoms, 294 k-points, bands at 109 k-points): 25 s on 4 vCPUs (Intel Xeon)"}, {"method": "PBEsol", "program": "our DFT code", "values": {"volume": 28.95, "a": 5.331, "c": 7.057}, "vCPU_hours": 0.077, "longest_run": "Our DFT code, PBEsol single point with band energies (6 atoms, 384 k-points, bands at 132 k-points): 22 s on 4 vCPUs (AMD EPYC)"}, {"method": "revPBE", "program": "our DFT code", "values": {"volume": 31.68, "a": 5.482, "c": 7.303}, "vCPU_hours": 0.089, "longest_run": "Our DFT code, revPBE single point with band energies (6 atoms, 294 k-points, bands at 109 k-points): 19 s on 4 vCPUs (Intel Xeon)"}, {"method": "RPBE", "program": "our DFT code", "values": {"volume": 32.02, "a": 5.498, "c": 7.338}, "vCPU_hours": 0.073, "longest_run": "Our DFT code, RPBE relaxation (6 atoms, 567 k-points, 5 steps): 19 s on 4 vCPUs (Intel Xeon)"}], "GGAs with dispersion forces": [{"method": "BEEF-vdW", "program": "VASP 6.6.1", "values": {"volume": 31.63, "a": 5.477, "c": 7.304}}, {"method": "optB86b-vdW", "program": "VASP 6.6.1", "values": {"volume": 29.83, "a": 5.408, "c": 7.066}}, {"method": "optB88-vdW", "program": "VASP 6.6.1", "values": {"volume": 30.75, "a": 5.463, "c": 7.138}}, {"method": "PBE+D3", "program": "our DFT code", "values": {"volume": 29.26, "a": 5.368, "c": 7.037}, "vCPU_hours": 0.074, "longest_run": "Our DFT code, PBE+D3 relaxation (6 atoms, 567 k-points, 4 steps): 16 s on 4 vCPUs (Intel Xeon)"}, {"method": "rev-vdW-DF2", "program": "VASP 6.6.1", "values": {"volume": 30.09, "a": 5.424, "c": 7.086}}, {"method": "revPBE+D3", "program": "our DFT code", "values": {"volume": 28.79, "a": 5.34, "c": 6.995}, "vCPU_hours": 0.077, "longest_run": "Our DFT code, revPBE+D3 relaxation (6 atoms, 700 k-points, 4 steps): 16 s on 4 vCPUs (Intel Xeon)"}, {"method": "rVV10", "program": "VASP 6.6.1", "values": {"volume": 31.45, "a": 5.485, "c": 7.242}}, {"method": "vdW-DF-cx", "program": "VASP 6.6.1", "values": {"volume": 29.18, "a": 5.368, "c": 7.015}}, {"method": "vdW-DF2", "program": "VASP 6.6.1", "values": {"volume": 34.85, "a": 5.691, "c": 7.454}}, {"method": "vdW-DF3-opt2", "program": "VASP 6.6.1", "values": {"volume": 29.91, "a": 5.414, "c": 7.07}}], "meta-GGAs": [{"method": "LAK", "program": "VASP 6.6.1", "values": {"volume": 32.44, "a": 5.507, "c": 7.411}}, {"method": "MS2", "program": "VASP 6.6.1", "values": {"volume": 29.23, "a": 5.348, "c": 7.081}}, {"method": "r²SCAN", "program": "our DFT code", "values": {"volume": 30.39, "a": 5.395, "c": 7.233}, "vCPU_hours": 0.1, "longest_run": "Our DFT code, r²SCAN single point with band energies (6 atoms, 384 k-points, bands at 109 k-points): 16 s on 4 vCPUs (AMD EPYC)"}, {"method": "r²SCAN", "program": "VASP 6.6.1", "values": {"volume": 30.53, "a": 5.414, "c": 7.216}}, {"method": "r²SCAN+D3", "program": "our DFT code", "values": {"volume": 29.67, "a": 5.362, "c": 7.15}, "vCPU_hours": 0.11, "longest_run": "Our DFT code, r²SCAN+D3 single point with band energies (6 atoms, 384 k-points, bands at 109 k-points): 23 s on 4 vCPUs (Intel Xeon)"}, {"method": "r²SCAN+D4", "program": "our DFT code", "values": {"volume": 29.92, "a": 5.374, "c": 7.178}, "vCPU_hours": 0.086, "longest_run": "Our DFT code, r²SCAN+D4 relaxation (6 atoms, 245 k-points, 5 steps): 14 s on 4 vCPUs (Intel Xeon)"}, {"method": "r²SCAN+rVV10", "program": "our DFT code", "values": {"volume": 29.71, "a": 5.365, "c": 7.151}, "vCPU_hours": 0.13, "longest_run": "Our DFT code, r²SCAN+rVV10 single point with band energies (6 atoms, 384 k-points, bands at 109 k-points): 22 s on 4 vCPUs (Intel Xeon)"}, {"method": "SCAN", "program": "VASP 6.6.1", "values": {"volume": 29.92, "a": 5.391, "c": 7.132}}], "hybrid functionals": [{"method": "B3LYP", "program": "our DFT code", "values": {"volume": 32.23, "a": 5.492, "c": 7.405}, "vCPU_hours": 0.54, "longest_run": "Our DFT code, B3LYP relaxation (6 atoms, 100 k-points, 5 steps): 1.7 min on 16 vCPUs (AMD EPYC)"}, {"method": "HSE06", "program": "our DFT code", "values": {"volume": 29.85, "a": 5.344, "c": 7.24}, "vCPU_hours": 0.69, "longest_run": "Our DFT code, HSE06 relaxation (6 atoms, 100 k-points, 4 steps): 2.1 min on 16 vCPUs (AMD EPYC)"}, {"method": "HSE06+D3", "program": "our DFT code", "values": {"volume": 27.71, "a": 5.239, "c": 6.996}, "vCPU_hours": 0.91, "longest_run": "Our DFT code, HSE06+D3 relaxation (6 atoms, 100 k-points, 5 steps): 3.0 min on 16 vCPUs (Intel Xeon)"}, {"method": "HSEsol", "program": "our DFT code", "values": {"volume": 28.7, "a": 5.282, "c": 7.127}, "vCPU_hours": 0.39, "longest_run": "Our DFT code, HSEsol relaxation (6 atoms, 100 k-points, 4 steps): 67 s on 16 vCPUs (AMD EPYC)"}, {"method": "PBE0", "program": "our DFT code", "values": {"volume": 29.7, "a": 5.335, "c": 7.228}, "vCPU_hours": 0.64, "longest_run": "Our DFT code, PBE0 relaxation (6 atoms, 100 k-points, 5 steps): 2.0 min on 16 vCPUs (AMD EPYC)"}, {"method": "r²SCAN0", "program": "our DFT code", "values": {"volume": 29.62, "a": 5.319, "c": 7.252}, "vCPU_hours": 0.66, "longest_run": "Our DFT code, r²SCAN0 relaxation (6 atoms, 100 k-points, 5 steps): 2.1 min on 16 vCPUs (AMD EPYC)"}, {"method": "r²SCANh", "program": "our DFT code", "values": {"volume": 29.94, "a": 5.342, "c": 7.268}, "vCPU_hours": 0.4, "longest_run": "Our DFT code, r²SCANh relaxation (6 atoms, 100 k-points, 4 steps): 67 s on 16 vCPUs (AMD EPYC)"}]}, "without_a_value": [{"methods": ["revTPSS in VASP"], "why": "Our set-up doesn't run it."}, {"methods": ["OFR2 in VASP"], "why": "Our set-up doesn't run it."}]}